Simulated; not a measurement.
{"formula": "HoCoGe2", "space_group": "Cmcm", "property": "orbital make-up of the electronic states", "method": {"name": "r²SCAN, with Löwdin's projections of the states", "program": "our DFT code", "known_error": "In our tests on 61 crystals, our DFT code and VASP agreed within 0.05 eV on a centre and 1 point on a share nine times in ten, but another choice of orbitals often changes a share by 10 to 60% of itself, and typically moves a centre by 0.1 eV, or by 0.3 for an early metal's d and 0.7 for a metal's p."}, "notes": ["Our DFT code projects the states on free atoms' orbitals, made orthogonal by Löwdin's method, and our own script averages over energy, so counts and shares are approximate.", "A shell's centre is the mean energy of the middle 80% of its filled states, over all its element's atoms, and its marks are the means around their 10% and 90% points. Its count includes its share of the bonds, so a formally empty shell has one too.", "Energies are from the Fermi level, and states are counted down to −12 eV, or −17 for Ho 5d, Ge 4s and Ge 4p. A shell may have gaps between its marks, so its centre is a mean and needn't be a level. Weight in a distant band can pull a mark far out, and the centre too.", "Densities of states are of both spins, and are converged to about 5%, except beside narrow peaks and in dips. Those at the Fermi level are averaged over about 0.1 eV, so beside a steep edge they take in its tail.", "The rest of the states lies in shells that aren't named, such as most elements' outer s, or in no orbital, as between the atoms. Most metals' empty p shells aren't projected on, so their neighbours' counts and shares take in part of that weight.", "The d shell of Ho is wide enough to take in part of the neighbours' states, so its weight in the filled states and at the Fermi level can be too high.", "The remaining notes are on the crystal's structure and ground state.", "A real form can lie above another if it is made at high pressure or temperature. DFT can also misrank two forms, as r²SCAN puts rutile above anatase, and hcp Co above bcc.", "Ho is calculated as trivalent, with its 4f electrons held in the core, so their moment and levels are left out. Its PAW file is pslibrary's, regenerated with an added f projector that was set by agreement with VASP.", "r²SCAN puts the magnetic metals Cr, Fe and Co too low in energy beside many of their compounds, so one that has been made can seem unstable, most of all where that element is among its competing phases."], "caution": "The crystal's structure or ground state is in some doubt; see the notes after the results.", "values": {"filled_shells": {"Ho 5d": {"electrons_per_atom": 2.2, "centre_eV": -2.91, "lower_mark_eV": -8.8, "upper_mark_eV": -0.4}, "Co 3d": {"electrons_per_atom": 8.0, "centre_eV": -1.64, "lower_mark_eV": -3.6, "upper_mark_eV": -0.6}, "Ge 4s": {"electrons_per_atom": 1.3, "centre_eV": -9.22, "lower_mark_eV": -11.5, "upper_mark_eV": -4.7}, "Ge 4p": {"electrons_per_atom": 2.9, "centre_eV": -3.57, "lower_mark_eV": -7.5, "upper_mark_eV": -1.1}}, "states_at_the_fermi_level_per_eV_per_atom": 0.41, "mean_states_per_eV_per_atom_in_ranges_from_the_fermi_level": {"−1.5 to 0 eV": 1.05, "−0.3 to 0 eV": 0.5, "0 to 0.3 eV": 0.42, "0 to 1.5 eV": 0.34}, "shares_at_the_fermi_level_percent": {"Co 3d": 42, "Ho 5d": 26, "Ge 4p": 23, "Ge 4s": 4, "the rest": 5}, "states_at_the_fermi_level_per_eV_per_atom_of_its_element": {"Ho 5d": 0.42, "Co 3d": 0.69, "Ge 4s": 0.029, "Ge 4p": 0.19}}, "structure": {"cell": {"a": 4.094, "b": 16.414, "c": 4.108}, "sites": [["Ho", "4c", 0, 0.1102, 0.25], ["Co", "4c", 0, 0.3195, 0.25], ["Ge", "4c", 0, 0.4555, 0.25], ["Ge", "4c", 0, 0.7493, 0.25]], "relaxed_in": "r²SCAN", "starting_structure": "a calculated one from the Materials Project"}, "ground_state": {"method": "r²SCAN", "program": "our DFT code", "energy_above_hull_meV_per_atom": 15, "magnetic_order_without_4f_moments": "none"}, "notes_on_the_results": {"notes": ["Within 1.5 eV of the Fermi level the density of states, per eV and atom and averaged over about 0.1 eV, is highest (1.88) at −1.30 eV. It stays above half of that from −1.68 to −0.63 eV, which reaches beyond those 1.5 eV. Within 1.5 eV of the Fermi level it is lowest (0.24) at +1.45 eV.", "The remaining notes are on the crystal's structure and ground state.", "Another structure of this formula, one built by analogy with a form of HoIrGe₂, in space group Immm, lies 6 meV per atom below the crystal."]}, "run_times": {"this_property": ["Our DFT code, r²SCAN single point with density of states (8 atoms, 9×9×9 k-mesh, 4,624-point k-mesh for the density of states): 38 s on 16 vCPUs (AMD EPYC)."]}}